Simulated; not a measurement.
{"formula": "Cu2NiPaO6", "space_group": "C2/c", "property": "electric field gradients and quadrupole couplings", "method": {"name": "r²SCAN+U (U = 3 eV on Cu and 2.4 eV on Ni)", "program": "our DFT code", "known_error": "In our tests on 74 crystals, none a known magnet or with a U, 83 quadrupole couplings lay typically 10% from the measured ones, but small ones can be far off, and in four salts with nearly degenerate d orbitals Fe's Mössbauer splittings were mostly 1.6 to 3 times too large."}, "notes": ["The gradients are for atoms at rest. Vzz is the tensor's principal value of largest size. A coupling is the size of eQVzz/h, for the isotope's tabulated quadrupole moment Q (Stone, IAEA, INDC(NDS)-0833, 2021). A site's number counts its element's sites in the structure's order.", "Spin–orbit coupling is left out, which can move the gradients at and beside Pa. In our tests it moved some heavy elements' by next to nothing, and Bi's in Bi₂Se₃ by over half.", "The gradient at Ni is less sure than the known error says. In our repeats of gradients over 0.3 × 10²¹ V/m² that passed our other checks, our DFT code's and VASP's sizes differed by over a quarter at 17 of 48 sites of Ni and 12 of 44 of Ir, against 4% of all others.", "The gradients are those of the magnetic state, whose order, uneven filling of the orbitals or slight distortion can give a site a gradient or an asymmetry that the structure's symmetry forbids. Where it makes a site's atoms differ, the largest is given. An NQR line leaves out the hyperfine field of that order, which would split it.", "The remaining notes are on the crystal's structure and ground state.", "Few compounds of Pa have been made, so a missing competing phase is likelier than usual.", "In our tests on ten oxides and oxychlorides of divalent Cu, the gap in r²SCAN with a U missed measured ones by 0.4 eV on average, and was from 1.0 too narrow to 0.4 too wide.", "r²SCAN+U can choose the wrong magnetic order, or give one to a crystal that really has none.", "Where Cu is beyond divalent, the gap and the moments can be false: r²SCAN with a U gave both to LaCuO₃, whose films are paramagnetic metals (Wang et al., arXiv:2504.07369, 2025)."], "caution": "The crystal's structure or ground state is in some doubt; see the notes after the results.", "structure": {"cell": {"a": 10.195, "b": 8.274, "c": 5.227, "beta": 95.09}, "sites": [["Cu", "8f", 0.2502, 0.1294, 0.2995], ["Ni", "4e", 0, 0.4257, 0.25], ["Pa", "4e", 0, 0.8395, 0.25], ["O", "8f", 0.1026, 0.4065, 0.9141], ["O", "8f", 0.1216, 0.0461, 0.051], ["O", "8f", 0.1203, 0.2758, 0.4445]], "relaxed_in": "r²SCAN+U (U = 3 eV on Cu and 2.4 eV on Ni)", "starting_structure": "a calculated one from the Alexandria database"}, "values": {"sites": {"Cu": {"Vzz_1e21_V_per_m2": -10.6, "asymmetry": 0.46, "Vzz_axis": "at 87° to its shortest bond (to O)", "isotope": "63Cu", "quadrupole_coupling_size_MHz": 56.2, "highest_NQR_line_MHz": 29.1}, "Ni": {"Vzz_1e21_V_per_m2": -2.26, "asymmetry": 0.03, "isotope": "61Ni", "quadrupole_coupling_size_MHz": 8.87, "highest_NQR_line_MHz": 4.44}, "Pa": {"Vzz_1e21_V_per_m2": null}, "O1": {"Vzz_1e21_V_per_m2": -8.71, "asymmetry": 0.55, "isotope": "17O", "quadrupole_coupling_size_MHz": 5.39, "highest_NQR_line_MHz": 1.54}, "O2": {"Vzz_1e21_V_per_m2": 3.45, "asymmetry": 0.43, "isotope": "17O", "quadrupole_coupling_size_MHz": 2.13, "highest_NQR_line_MHz": 0.619}, "O3": {"Vzz_1e21_V_per_m2": 6.12, "asymmetry": 0.63, "isotope": "17O", "quadrupole_coupling_size_MHz": 3.79, "highest_NQR_line_MHz": 1.07}}}, "ground_state": {"method": "r²SCAN+U", "program": "our DFT code", "energy_above_hull_meV_per_atom": 89, "magnetic_order": "antiferromagnetic"}, "notes_on_the_results": {"notes": ["In 10²¹ V/m², Vzz comes out as +50.7 (asymmetry 0.53) at Pa. That isn't given as a value, since the f shell may be partly filled, and this calculation can't be relied on for which of its orbitals are filled.", "By Löwdin's projections, Cu's d orbitals hold 9.29 electrons, and dxy + dx²−y² − (dxz + dyz)/2 − dz² is −0.58, with z along the axis of Vzz. These counts move charge from anions to cations, so they compare only between sites with like neighbours, and to about 0.03 electron. A positive imbalance makes Vzz more positive, but uneven p orbitals, which aren't counted, often outweigh it.", "The remaining notes are on the crystal's structure and ground state.", "Against the structure on which the magnetic orders were first compared, the lowest one's relaxation strains the crystal by up to 2.3% and shifts atoms by up to 0.12 Å.", "The electrons with a U may settle in several states, and this is the lowest that a search found in this cell."]}, "run_times": {"this_property": ["Our DFT code, r²SCAN+U single point with electric field gradients (40 atoms, 90 k-points, spin-polarised): 2.3 min on 16 vCPUs (Intel Xeon).", "Our DFT code, r²SCAN+U single point (40 atoms, 90 k-points, spin-polarised): 9.2 min on 16 vCPUs (Intel Xeon).", "Together these used 3.1 vCPU-hours."]}}